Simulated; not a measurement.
{"formula": "C28H20Fe2N4O20Sr", "space_group": "P-1", "property": "Bader charges", "method": {"name": "r²SCAN+rVV10, with Bader's analysis of the density", "program": "our DFT code", "known_error": "In our tests on over 100 crystals, our DFT code's and VASP's mean charges of an element differed by 0.01 e in the median, and by about 0.3 e at most, in perchlorates, where our DFT code's match a calculation with all the electrons."}, "notes": ["Sites are numbered by element in the order of the structure's list, and are given only where an element's atoms differ by 0.05 e or more.", "A Bader charge is not an oxidation state: in a salt it's usually smaller, and in an alloy it also counts how the atoms share the space.", "Our own script averages the atoms' charges, and gives any maximum of the density on a bond between two like atoms of a non-metal or metalloid to those atoms.", "The remaining notes are on the crystal's structure and ground state.", "Without a U, the gap in r²SCAN+rVV10 of a compound with moments on an open d shell can be several times too narrow.", "r²SCAN+rVV10 can choose the wrong magnetic order, or give one to a crystal that really has none."], "caution": "Some of these results are doubtful; see the notes after them.", "values": {"mean_charges_e": null}, "structure": {"cell": {"a": 8.012, "b": 9.541, "c": 11.623, "alpha": 104.52, "beta": 98.14, "gamma": 112.2}, "sites": [["Sr", "1a", 0, 0, 0], ["Fe", "2i", 0.464, 0.771, 0.2284], ["C", "2i", 0.1145, 0.4184, 0.8061], ["C", "2i", 0.1994, 0.3191, 0.7668], ["C", "2i", 0.2242, 0.5765, 0.8792], ["C", "2i", 0.2668, 0.9913, 0.2718], ["C", "2i", 0.2781, 0.0188, 0.5389], ["C", "2i", 0.3012, 0.4324, 0.1012], ["C", "2i", 0.2961, 0.6308, 0.5469], ["C", "2i", 0.3053, 0.6243, 0.4273], ["C", "2i", 0.4215, 0.1241, 0.3788], ["C", "2i", 0.4186, 0.6339, 0.9081], ["C", "2i", 0.4237, 0.1382, 0.5008], ["C", "2i", 0.4322, 0.7585, 0.6445], ["C", "2i", 0.4587, 0.1931, 0.0183], ["C", "2i", 0.4936, 0.5271, 0.8666], ["O", "2i", 0.079, 0.2524, 0.4004], ["O", "2i", 0.1362, 0.8558, 0.8403], ["O", "2i", 0.1343, 0.017, 0.2296], ["O", "2i", 0.1437, 0.9038, 0.4608], ["O", "2i", 0.1848, 0.2964, 0.0363], ["O", "2i", 0.2618, 0.5507, 0.1439], ["O", "2i", 0.2843, 0.8633, 0.2269], ["O", "2i", 0.3073, 0.0467, 0.6558], ["O", "2i", 0.3722, 0.1017, 0.0697], ["O", "2i", 0.4534, 0.1481, 0.9038], ["N", "2i", 0.3844, 0.373, 0.7983], ["N", "2i", 0.441, 0.7392, 0.405], ["H", "2i", 0.036, 0.6305, 0.2166], ["H", "2i", 0.0019, 0.2002, 0.4491], ["H", "2i", 0.0736, 0.8115, 0.752], ["H", "2i", 0.1117, 0.1708, 0.3537], ["H", "2i", 0.1184, 0.1939, 0.712], ["H", "2i", 0.1611, 0.6557, 0.9126], ["H", "2i", 0.1837, 0.5353, 0.5616], ["H", "2i", 0.2024, 0.526, 0.3483], ["H", "2i", 0.2565, 0.9414, 0.8484], ["H", "2i", 0.4291, 0.7695, 0.7389]], "relaxed_in": "r²SCAN+rVV10", "starting_structure": "a measured one from the Crystallography Open Database"}, "ground_state": {"method": "r²SCAN+rVV10", "program": "our DFT code", "energy_above_hull_meV_per_atom": 186, "magnetic_order": "antiferromagnetic"}, "notes_on_the_results": {"notes": ["A run for this analysis departs from the ground state's: a moment differs by 1.23 μB. So one of the two isn't converged, or they are in different states. For that reason its figures, which follow, don't count as the crystal's values.", "Bader charges, in e, as each element's mean: Sr +1.74, Fe +1.71, C +0.66, O −1.24, N −1.33 and H +0.33.", "Where an element's atoms differ, their charges by site are: C1 +0.01, C2 +0.53, C3 −0.01, C4 +1.80, C5 +1.75, C6 +1.76, C7 +0.01, C8 +0.56, C9 −0.02, C10 −0.03, C11 +0.52, C12 +0.00, C13 +1.78, C14 +0.51, O1 −1.24, O2 −1.26, O3 −1.25, O4 −1.24, O5 −1.27, O6 −1.22, O7 −1.20, O8 −1.22, O9 −1.25, O10 −1.22, H1 +0.14, H2 +0.62, H3 +0.62, H4 +0.61, H5 +0.16, H6 +0.15, H7 +0.10, H8 +0.12, H9 +0.62 and H10 +0.12.", "The atoms' regions have mean volumes, in Å³, of: Sr 17.7, Fe 8.4, C 8.6, O 16.7, N 12.9 and H 4.3. They leave out 3% of the cell, where the density is under 0.001 electrons per bohr³."]}, "run_times": {"this_property": ["Our DFT code, r²SCAN+rVV10 single point with Bader charges (75 atoms, 60 k-points, spin-polarised): 12 min on 16 vCPUs (AMD EPYC)."]}}